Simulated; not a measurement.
{"material": "amorphous SiO₂/largely crystalline HfO₂ with an oxide layer of 75% Cs and 25% Ga", "family": "dipole layers between amorphous silica and largely crystalline hafnia", "design": {"dopant": "Ga", "codopant": "Cs", "share": 75}, "added_cations_1e14_per_cm2": {"Cs": 5.44, "Ga": 1.81}, "method": "Learned potentials made this structure. NEP89 quenched the two films, and PET-MAD relaxed them, and then, with every mass set to 25 u, melted the middle of the stack at 5000 K, held it at 3200 K for 4.5 ps, cooled it to 1400 K in 9 ps and then to 100 K, and relaxed it. r²SCAN at 500 eV (PAW, Γ point, dipole correction) then relaxed it for up to 12 steps, towards 0.12 eV/Å. Atoms tagged 0 stayed where the potentials put them, and those tagged 2 moved as one body. The undoped stacks' and crystalline oxides' values were calculated beforehand in the DFT code, with the same PAW files. A threshold shift is the vacuum step of a blank, which is the same stack with a layer of HfO₂, less this stack's.", "check_against_measurements": "This method missed its check: for six elements, differences between mean shifts were 0.32 V off, where 0.25 was allowed and predicting no change gives 0.44. That supports a large change's direction, and not its size. The other quantities are unchecked. No measured shift was compared for Cs. No measured shift was compared for Ga.", "limits": "There is no silicon channel, gate metal or fixed charge, and the layer was put at the interface by hand. The potentials have no explicit long-range electrostatics. PET-MAD's energies favour large dipoles more than r²SCAN's do, so it probably exaggerates differences between layers. The slab's free faces can set its gap. The melt's height is fixed by an assumed volume for each oxide, which the added thickness mostly repeats.", "note": "This is one small glass. Its step scatters from glass to glass by 0.6 to 1.2 V, depending on the layer, so only the mean of many is a prediction. A state's shares are as the DFT code divides it among the atoms, and another division would give other shares.", "zero_of_the_shifts": "The blank only adds HfO₂ to HfO₂, which should shift nothing, yet its vacuum step lies 0.26 ± 0.05 V from that of the stack with no layer, for an unknown cause. So the zero of these shifts is unsure by about that much, and those from the blank were mostly more negative than the measured ones.", "threshold_shift_of_all_cells_V": {"mean": -1.679, "standard_error": 0.126, "cells": 123, "mean_from_the_stack_with_no_layer": -1.419}, "r2SCAN": {"vacuum_step_hafnia_less_silica_eV": 0.928, "slab_gap_eV": 2.927, "highest_filled_state_shares": {"Si": 0.0, "O": 0.93, "Hf": 0.03, "Cs": 0.02, "Ga": 0.01}, "lowest_empty_state_shares": {"Si": 0.21, "O": 0.71, "Hf": 0.0, "Cs": 0.08, "Ga": 0.0}, "threshold_shift_V": -2.471, "largest_force_left_eV_per_angstrom": 0.253, "dopants": {"Cs": {"effective_coordination_number": 5.41, "oxygen_bond_angstrom": 3.07, "share_of_its_oxygens_on_Si": 0.23, "share_of_its_oxygens_on_Hf": 0.82}, "Ga": {"effective_coordination_number": 4.35, "oxygen_bond_angstrom": 1.907, "share_of_its_oxygens_on_Si": 0.0, "share_of_its_oxygens_on_Hf": 1.0}}, "Si_O_Si_bridges": 47, "oxygens_on_one_Si": 2, "O_O_bonds": 0}, "structure_from_the_learned_potentials": {"cell_angstrom": [10.5, 10.5, 30.0], "elements": "Si O Si Si Si O O O O Si O O Si O O O O O Si O O Si O O Si Si O Si O Si O O O O Si O O Si O Si O O O Si Si O Si Si Si O Si O O O Si O O O O O O O O Si O O O O O Si O O Hf O Hf O O O O O O Hf O O O Hf Hf O Hf O O Hf Hf Hf O O Hf O Hf O O Hf Hf Hf O Hf O O O Hf O O Hf Hf Hf O O O O O O Hf O O Hf O O O O O O O O O O Hf O O Hf Hf O O O O O O O Cs O Ga Cs Cs Cs O Cs Ga O Cs", "tags": "00001001110001000001110011011001110110111000011011000011100110111100100022121212221221212222211121112112212222112212212112211122222111111211111111111111111111", "positions_angstrom": [[8.664, 9.329, 6.246], [10.185, 8.838, 6.185], [7.684, 6.596, 6.099], [7.259, 2.282, 8.525], [0.008, 7.48, 13.304], [2.057, 10.131, 6.167], [5.978, 1.662, 7.732], [2.763, 5.566, 11.379], [4.538, 7.445, 11.97], [2.793, 2.377, 9.079], [9.453, 3.037, 5.253], [3.985, 9.291, 7.643], [4.941, 5.082, 6.273], [10.244, 8.196, 10.295], [10.035, 4.465, 7.502], [1.264, 8.725, 8.231], [8.048, 9.364, 7.766], [1.68, 3.224, 8.299], [7.469, 8.053, 8.566], [3.453, 9.757, 12.613], [3.597, 7.285, 9.505], [1.891, 9.893, 12.255], [6.226, 5.941, 5.756], [8.746, 0.332, 5.636], [5.261, 4.37, 9.184], [4.009, 6.43, 10.823], [8.416, 2.32, 7.41], [9.223, 0.817, 10.332], [4.164, 3.188, 9.377], [5.539, 1.998, 6.186], [4.389, 0.881, 5.915], [0.505, 6.156, 12.478], [1.767, 9.739, 10.643], [7.832, 1.416, 9.773], [3.386, 0.126, 6.957], [2.246, 1.997, 10.548], [0.585, 4.964, 9.99], [2.026, 5.938, 6.12], [8.854, 10.152, 11.407], [4.818, 9.095, 11.887], [6.742, 3.693, 9.153], [6.88, 1.986, 5.263], [7.811, 8.13, 5.498], [4.512, 8.522, 8.944], [0.859, 4.606, 8.416], [10.066, 1.981, 11.077], [1.075, 2.136, 11.654], [1.22, 8.806, 6.61], [1.214, 5.108, 11.493], [5.175, 5.341, 10.478], [9.922, 4.499, 5.873], [8.8, 5.603, 5.477], [1.813, 5.718, 7.721], [5.887, 7.891, 8.425], [8.902, 8.537, 11.158], [1.18, 3.644, 12.236], [6.049, 9.665, 12.643], [4.932, 5.23, 7.876], [3.539, 5.602, 5.654], [10.211, 0.129, 9.235], [1.38, 0.906, 12.69], [0.9, 5.006, 5.356], [4.748, 9.464, 10.263], [0.647, 9.32, 9.561], [7.725, 8.052, 10.17], [9.043, 7.836, 12.607], [4.967, 3.49, 5.962], [1.839, 7.519, 5.867], [1.024, 8.745, 12.994], [8.409, 1.913, 5.839], [7.998, 6.759, 7.714], [3.024, 1.074, 8.2], [6.181, 5.238, 23.222], [7.293, 3.488, 22.931], [1.924, 8.404, 18.985], [10.014, 10.486, 22.734], [9.629, 8.902, 17.377], [7.623, 1.739, 24.745], [1.829, 8.159, 17.081], [4.814, 1.736, 24.697], [10.013, 3.481, 22.729], [3.517, 10.485, 24.32], [6.169, 3.7, 19.04], [2.045, 10.485, 22.928], [7.294, 10.49, 22.932], [9.662, 6.802, 20.642], [0.929, 1.735, 23.21], [5.645, 5.176, 21.149], [0.931, 8.735, 23.213], [2.373, 8.736, 24.743], [2.372, 1.738, 24.736], [8.769, 3.486, 24.318], [0.931, 5.234, 23.211], [9.89, 3.285, 20.507], [8.957, 1.863, 19.487], [6.162, 1.741, 21.167], [6.182, 8.74, 23.22], [8.652, 5.045, 20.286], [9.666, 0.328, 18.198], [8.078, 3.744, 17.55], [4.765, 10.488, 22.737], [5.087, 6.957, 20.455], [1.884, 5.17, 19.289], [8.768, 10.488, 24.32], [7.625, 5.237, 24.747], [0.142, 6.703, 16.896], [10.067, 1.736, 24.69], [4.815, 5.237, 24.696], [2.043, 6.985, 22.929], [6.179, 1.739, 23.221], [3.326, 3.902, 19.556], [3.525, 1.46, 20.894], [3.517, 6.985, 24.321], [3.515, 3.485, 24.32], [1.914, 0.267, 20.708], [10.012, 6.984, 22.73], [4.815, 8.735, 24.693], [3.435, 9.605, 19.719], [2.372, 5.235, 24.742], [5.807, 8.762, 21.01], [1.05, 10.424, 18.918], [8.771, 6.986, 24.321], [7.625, 8.742, 24.747], [0.77, 1.856, 21.107], [4.911, 3.288, 20.549], [3.223, 6.854, 19.666], [4.764, 6.986, 22.737], [10.067, 5.234, 24.686], [4.764, 3.486, 22.738], [2.044, 3.487, 22.925], [10.067, 8.731, 24.689], [1.855, 5.555, 17.374], [1.132, 8.834, 21.063], [7.647, 10.467, 18.098], [10.262, 4.866, 16.052], [7.783, 8.228, 18.003], [0.72, 5.137, 21.069], [7.293, 6.989, 22.937], [5.057, 0.156, 20.496], [6.87, 1.98, 17.959], [8.748, 6.406, 17.751], [6.708, 8.121, 16.421], [5.203, 1.188, 18.804], [8.532, 8.179, 20.044], [0.383, 3.733, 18.807], [6.165, 1.916, 16.212], [10.411, 7.28, 14.862], [4.652, 9.884, 16.395], [0.498, 6.917, 19.114], [9.865, 3.509, 17.171], [5.352, 1.98, 12.445], [8.159, 10.189, 14.733], [7.514, 5.516, 15.13], [6.375, 6.675, 18.955], [3.231, 6.711, 14.992], [7.488, 5.101, 18.758], [9.968, 1.674, 16.815], [2.982, 2.602, 16.948]]}, "structure_after_r2SCAN": {"cell_angstrom": [10.5, 10.5, 30.0], "elements": "Si O Si Si Si O O O O Si O O Si O O O O O Si O O Si O O Si Si O Si O Si O O O O Si O O Si O Si O O O Si Si O Si Si Si O Si O O O Si O O O O O O O O Si O O O O O Si O O Hf O Hf O O O O O O Hf O O O Hf Hf O Hf O O Hf Hf Hf O O Hf O Hf O O Hf Hf Hf O Hf O O O Hf O O Hf Hf Hf O O O O O O Hf O O Hf O O O O O O O O O O Hf O O Hf Hf O O O O O O O Cs O Ga Cs Cs Cs O Cs Ga O Cs", "tags": "00001001110001000001110011011001110110111000011011000011100110111100100022121212221221212222211121112112212222112212212112211122222111111211111111111111111111", "positions_angstrom": [[8.664, 9.329, 6.246], [10.185, 8.838, 6.185], [7.684, 6.596, 6.099], [7.259, 2.282, 8.525], [-0.007, 7.45, 13.229], [2.057, 10.131, 6.167], [5.978, 1.662, 7.732], [2.796, 5.504, 11.299], [4.521, 7.458, 11.943], [2.795, 2.378, 9.088], [9.453, 3.037, 5.253], [3.985, 9.291, 7.643], [4.941, 5.082, 6.273], [10.199, 8.194, 10.204], [10.035, 4.465, 7.502], [1.264, 8.725, 8.231], [8.048, 9.364, 7.766], [1.68, 3.224, 8.299], [7.469, 8.053, 8.566], [3.428, 9.769, 12.594], [3.6, 7.275, 9.48], [1.863, 9.881, 12.251], [6.226, 5.941, 5.756], [8.746, 0.332, 5.636], [5.266, 4.373, 9.192], [4.019, 6.43, 10.81], [8.416, 2.32, 7.41], [9.227, 0.823, 10.317], [4.158, 3.202, 9.362], [5.539, 1.998, 6.186], [4.389, 0.881, 5.915], [0.534, 6.17, 12.386], [1.735, 9.732, 10.638], [7.836, 1.414, 9.754], [3.386, 0.126, 6.957], [2.226, 1.978, 10.533], [0.574, 4.948, 9.978], [2.026, 5.938, 6.12], [8.864, 10.142, 11.369], [4.792, 9.102, 11.873], [6.746, 3.701, 9.117], [6.88, 1.986, 5.263], [7.811, 8.13, 5.498], [4.512, 8.522, 8.944], [0.859, 4.606, 8.416], [10.056, 1.994, 11.061], [1.067, 2.13, 11.65], [1.22, 8.806, 6.61], [1.246, 5.087, 11.468], [5.216, 5.369, 10.461], [9.922, 4.499, 5.873], [8.8, 5.603, 5.477], [1.813, 5.718, 7.721], [5.887, 7.891, 8.425], [8.89, 8.53, 11.111], [1.187, 3.636, 12.227], [6.032, 9.652, 12.627], [4.932, 5.23, 7.876], [3.539, 5.602, 5.654], [10.213, 0.154, 9.203], [1.344, 0.892, 12.677], [0.9, 5.006, 5.356], [4.726, 9.469, 10.248], [0.628, 9.335, 9.547], [7.69, 8.045, 10.159], [9.023, 7.775, 12.514], [4.967, 3.49, 5.962], [1.839, 7.519, 5.867], [0.968, 8.75, 12.97], [8.409, 1.913, 5.839], [7.998, 6.759, 7.714], [3.024, 1.074, 8.2], [5.726, 5.037, 22.952], [6.838, 3.287, 22.662], [1.547, 8.196, 18.772], [9.559, 10.284, 22.464], [9.374, 8.71, 17.2], [7.168, 1.538, 24.476], [1.6, 7.852, 16.889], [4.359, 1.534, 24.428], [9.558, 3.28, 22.46], [3.062, 10.284, 24.051], [5.777, 3.451, 18.743], [1.589, 10.283, 22.659], [6.839, 10.289, 22.662], [9.288, 6.622, 20.373], [0.474, 1.534, 22.941], [5.26, 4.983, 20.872], [0.476, 8.534, 22.944], [1.917, 8.535, 24.474], [1.917, 1.537, 24.467], [8.314, 3.284, 24.049], [0.476, 5.033, 22.942], [9.458, 3.092, 20.259], [8.528, 1.673, 19.197], [5.728, 1.547, 20.869], [5.727, 8.538, 22.95], [8.254, 4.857, 19.98], [9.352, 0.167, 17.99], [7.698, 3.539, 17.217], [4.31, 10.287, 22.468], [4.706, 6.766, 20.208], [1.494, 4.931, 19.092], [8.313, 10.286, 24.051], [7.17, 5.035, 24.478], [-0.089, 6.45, 16.658], [9.611, 1.535, 24.42], [4.36, 5.036, 24.427], [1.588, 6.784, 22.66], [5.723, 1.537, 22.951], [2.972, 3.702, 19.255], [3.137, 1.278, 20.504], [3.062, 6.783, 24.052], [3.06, 3.284, 24.051], [1.538, 0.068, 20.482], [9.556, 6.783, 22.46], [4.36, 8.534, 24.424], [3.048, 9.322, 19.597], [1.917, 5.034, 24.473], [5.442, 8.557, 20.745], [0.763, 10.249, 18.642], [8.316, 6.785, 24.052], [7.17, 8.541, 24.478], [0.344, 1.64, 20.822], [4.528, 3.121, 20.301], [2.86, 6.604, 19.406], [4.309, 6.785, 22.467], [9.612, 5.032, 24.417], [4.309, 3.284, 22.469], [1.589, 3.286, 22.656], [9.612, 8.53, 24.42], [1.502, 5.232, 17.174], [0.649, 8.611, 20.779], [7.374, 10.271, 17.701], [9.945, 4.655, 15.756], [7.508, 8.019, 17.717], [0.283, 4.912, 20.817], [6.838, 6.788, 22.668], [4.683, -0.07, 20.196], [6.513, 1.734, 17.655], [8.429, 6.2, 17.45], [6.403, 7.895, 16.14], [4.902, 0.76, 18.419], [8.109, 7.947, 19.752], [-0.032, 3.528, 18.574], [5.884, 1.706, 15.866], [10.201, 7.194, 14.739], [4.336, 9.633, 15.78], [0.152, 6.676, 18.86], [9.503, 3.338, 16.902], [5.454, 1.951, 13.084], [8.127, 10.072, 14.656], [7.498, 5.657, 14.556], [5.957, 6.436, 18.649], [4.135, 5.822, 16.44], [7.122, 4.88, 18.44], [9.712, 1.49, 16.598], [2.354, 1.981, 17.01]]}, "run_times": ["melt and quench of 2 cells with the learned potential PET-MAD, 64 runs (158 atoms): 3,193 to 6,081 s each on 4 vCPUs (AMD EPYC).", "r²SCAN relaxation, 125 runs (158 atoms): 126 to 1,366 s each on 16 vCPUs (AMD EPYC, Intel Xeon).", "HSE06 single point, 4 runs (158 atoms): 643 to 978 s each on 16 vCPUs (AMD EPYC, Intel Xeon)."]}